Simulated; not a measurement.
{"formula": "Ce5Fe2B6", "space_group": "R-3m", "property": "Bader charges", "method": {"name": "r²SCAN, with Bader's analysis of the density", "program": "our DFT code", "known_error": "In our tests on over 100 crystals, our DFT code's and VASP's mean charges of an element differed by 0.01 e in the median, and by about 0.3 e at most, in perchlorates, where our DFT code's match a calculation with all the electrons."}, "notes": ["Sites are numbered by element in the order of the structure's list, and are given only where an element's atoms differ by 0.05 e or more.", "A range is over the atoms of one site, which the magnetic order or its distortion makes unlike.", "A Bader charge is not an oxidation state: in a salt it's usually smaller, and in an alloy it also counts how the atoms share the space.", "Our own script averages the atoms' charges, and gives any maximum of the density on a bond between two like atoms of a non-metal or metalloid to those atoms.", "Electrons between the atoms, as in an electride, count as an atom's unless the density has a maximum there.", "The remaining notes are on the crystal's structure and ground state.", "r²SCAN leaves the 4f electron of trivalent Ce at the Fermi level, which can make an insulator a metal. A partly filled 4f shell has several states in r²SCAN, and a calculation can end in one that is up to 0.1 eV per atom above the lowest.", "r²SCAN can give a metal moments that are too large, or that the real one lacks, and can choose the wrong order."], "caution": "The crystal's structure or ground state is in some doubt; see the notes after the results.", "structure": {"cell": {"a": 5.317, "c": 24.791}, "sites": [["Ce", "3a", 0, 0, 0], ["Ce", "6c", 0, 0, 0.2507], ["Ce", "6c", 0, 0, 0.4165], ["Fe", "6c", 0, 0, 0.1185], ["B", "18g", 0.3321, 0, 0.5]], "relaxed_in": "r²SCAN", "starting_structure": "a calculated one from the Materials Project"}, "values": {"mean_charges_e": {"Ce": 0.72, "Fe": -0.26, "B": -0.51}, "charges_of_unlike_sites_e": {"Ce1": 0.46, "Ce2": {"from": 0.71, "to": 0.77}, "Ce3": 0.83}, "mean_basin_volumes_Å3": {"Ce": 25.0, "Fe": 14.4, "B": 8.1}}, "ground_state": {"method": "r²SCAN", "program": "our DFT code", "energy_above_hull_meV_per_atom": 0, "magnetic_order": "ferrimagnetic", "kind_of_order_is_decided_in_this_method": false}, "notes_on_the_results": {"notes": ["The remaining notes are on the crystal's structure and ground state.", "The magnetic order is undecided, since most of the net moment is that of Ce spins, alone or in chains or layers, on which the other spins' couplings largely cancel, and no order was obtained that differs only in that these alternate.", "In its magnetic order, a distortion shifts atoms by up to 0.02 Å, which is averaged out in the structure that is given."]}, "run_times": {"this_property": ["Our DFT code, r²SCAN single point with Bader charges (13 atoms, 500 k-points, spin-polarised): 2.7 min on 16 vCPUs (AMD EPYC)."]}}